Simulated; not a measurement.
{"formula": "CaMgSe2", "space_group": "P4/mmm", "property": "spin–orbit splittings at the band edges", "method": {"name": "r²SCAN with spin–orbit coupling", "program": "dft", "known_error": "In our tests on 11 semiconductors with no atom heavier than tellurium, r²SCAN's split-off energies were typically 5% under the measured ones (in Carrier and Wei, arXiv:cond-mat/0403409), while its gaps are usually too narrow, and its spin splittings have had only one test against measurement (Sakano et al., arXiv:1205.3005)."}, "notes": ["The bands, and so the gap, were made self-consistent with spin–orbit coupling, with no atom moved.", "The crystal has an inversion, which with time reversal keeps every level twofold, so no band's spins are split.", "The remaining notes are on the crystal's structure and ground state.", "The gap in r²SCAN is typically 20 to 30% too narrow, by our tests."], "structure": {"cell": {"a": 4.052, "c": 5.735}, "sites": [["Ca", "1a", 0, 0, 0], ["Mg", "1d", 0.5, 0.5, 0.5], ["Se", "1b", 0, 0, 0.5], ["Se", "1c", 0.5, 0.5, 0]], "relaxed_in": "r²SCAN", "starting_structure": "a calculated one from the Alexandria database"}, "values": {"r²SCAN_gap_without_the_coupling_eV": 1.97, "r²SCAN_gap_with_the_coupling_eV": 1.83, "valence_top_at": "Γ", "conduction_bottom_at": "M", "valence_split_off_energy_eV": 0.4, "valence_spin_splitting_meV": 0, "valence_spin_splitting_coefficient_α_eV_Å": 0, "conduction_spin_splitting_meV": 0, "conduction_spin_splitting_coefficient_α_eV_Å": 0}, "ground_state": {"method": "r²SCAN", "program": "dft", "energy_above_hull_meV_per_atom": 71, "magnetic_order": "none"}, "notes_on_the_results": {"notes": ["Without the coupling, the valence edge at Γ has three levels within 11 meV. With it, the second pair of levels there lies 14 meV lower than the first, and the third 407 meV lower. That fits one threefold level which the crystal field has split, with a split-off energy of 400 meV, though the levels' orbitals weren't examined.", "Without the coupling, the conduction edge isn't a threefold level that lies clear of the other bands, so it gets no split-off energy."]}, "run_times": {"this_property": ["r²SCAN+SOC single point with band energies (4 atoms, 96 k-points, with a search for the band edges over many further k-points): 5 s on 16 vCPUs (AMD EPYC)."]}}